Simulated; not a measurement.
{"material": "HfMo₂ on InAlAs₂(110)", "family": "metallic compounds on III–V and II–VI semiconductors", "design": {"semiconductor": "InAlAs2", "face": "(110)", "contact": "HfMo2"}, "name": "HfMo₂ on InAlAs₂(110)", "semiconductor": "InAlAs2", "semiconductor_face": "(110)", "contact": "HfMo2", "contact_structure": "relaxed from COD 1522747", "contact_space_group": "Fd-3m", "spin": "none, so any magnetic order is left out", "terminating_element": null, "segregated_element": null, "method": "Periodic cells of alternating semiconductor and contact, each with two interfaces and its own orientation of the contact, which takes the strain. The learned potential PET-MAD chose each cell's endings and arrangement. Our DFT code then relaxed all but the semiconductor's middle in r²SCAN (with that build's own PAW datasets, at 480 eV). That build's own runs of the bulk crystals set its energies and levels against tables of the crystals' lattices, energies of formation and HSE06 band edges. Those tables and the comparison with measurements were made beforehand, with older builds of our DFT code. A barrier joins r²SCAN's Fermi level to the bulk's HSE06 band edges through the electrostatic potential in that middle, with spin–orbit coupling in the valence edge. It and the interface energy are means of the cell's two interfaces. The interface energy is against the bulk semiconductor and the strained contact, whose strain energy is the learned potential's, at the chemical potentials given, which are in the middle of any range that is left free, and against the pure element for any added atoms. That with no reservoir has each cell at the potentials that favour it least, of those that the two crystals allow with the difference between the two mixed elements held as given. A relaxation has settled once its forces are under 0.12 eV/Å and the next step promises under 0.03 eV, or once they are under 0.35 eV/Å and two steps have gained under 0.03 eV.", "check_against_measurements": {"summary": "This method failed its comparison with measurements on such contacts. Against 47 published barriers of cleanly laid contacts on III–V crystals, nearly all pure metals and two on an antimony-covered face, it was 0.30 eV off (root mean square), and 0.19 eV too low on average. The difference between two contacts on one crystal was 0.22 eV off, which is worse than the 0.17 eV of predicting none, though the difference between two semiconductors under one metal did beat that. These compounds, the ordered alloys and interface energies are unchecked. So these values are this method's, and aren't known to be a real contact's.", "properties": {}}, "notes": ["arsenic's chemical potential is against its layers as r²SCAN relaxed them, which lie much further apart than in grey arsenic", "every interface is clean and at 0 K; the search lets the outer 3 to 4 Å of each crystal mix, which for a reactive metal can take up most or all of the contact, as that may be only 11 Å thick", "the search is short and can miss the lowest arrangement, and the barriers have no image lowering or band bending", "the k-mesh is shifted to leave out the zone's centre, so states at a band's very edge aren't sampled; a negative barrier means that the Fermi level lies in the band, and its size is rough", "VASP supplied the band edges' small steps from the k-mesh to the true extrema, and the spin–orbit shift", "the two mixed elements' chemical potentials differ as the energies of formation of InAs and AlAs do, or as nearly as the contact allows", "InAlAs₂ is an ordered crystal, which stands for the alloy with equal parts"], "caution": "Some of these results are doubtful; see the notes after them.", "electron_barrier_eV": 0.4, "hole_barrier_eV": 0.96, "hse06_band_gap_eV": 1.36, "interface_energy_J_per_m2": null, "interface_energy_with_no_reservoir_J_per_m2": null, "values_are": "means over the cells", "cells_without_a_result": 0, "barrier_standard_error_eV": 0.21, "barrier_standard_error_is": "from the difference between a cell's two interfaces", "chemical_potentials_against_the_elements_eV": {"In": -0.37, "Al": -0.85, "As": -0.37, "Hf": -0.25, "Mo": -0.13}, "cells": [{"contact_face": "(110)", "contact_strains_percent": [-4.2, -4.6], "area_angstrom2": 73.6, "formula": "Al18As39Hf23In18Mo34", "electron_barrier_eV": 0.4, "hole_barrier_eV": 0.96, "interface_energy_J_per_m2": null, "rough_electron_barriers_at_the_semiconductors_upper_and_lower_faces_from_the_field_in_its_middle_eV": [0.61, 0.19], "depth_of_the_deepest_atom_whose_bonding_differs_from_the_bulks_angstrom": 4.0, "k_mesh": [4, 4, 1], "largest_force_eV_per_angstrom": 0.117, "relaxation_settled": true, "thickest_mixed_layer_angstrom": 2.9, "contact_atoms": 57, "contact_atoms_over_3.6_angstrom_from_the_semiconductors": 28, "structure_from_the_learned_potential": {"lattice_angstrom": [[4.156, 5.901, 0.0], [-8.311, 5.901, 0.0], [1.505, -3.187, 38.443]], "species": ["Mo", "Mo", "Mo", "Hf", "Hf", "Hf", "Mo", "Hf", "Mo", "Mo", "Mo", "Mo", "Al", "As", "Hf", "Hf", "Hf", "Hf", "Mo", "Mo", "As", "As", "Al", "Al", "Hf", "As", "As", "As", "In", "In", "In", "Al", "As", "Al", "Al", "As", "As", "As", "As", "As", "In", "In", "In", "Al", "As", "Al", "As", "Al", "As", "As", "As", "As", "In", "In", "In", "Al", "As", "Al", "As", "Al", "As", "As", "As", "As", "In", "In", "In", "Al", "As", "Al", "As", "Al", "As", "As", "As", "As", "In", "In", "In", "Al", "Al", "Al", "As", "As", "As", "In", "As", "In", "Hf", "In", "Hf", "As", "As", "As", "As", "As", "Mo", "Mo", "Mo", "Hf", "Hf", "Hf", "Hf", "Mo", "Mo", "Mo", "Mo", "Mo", "Hf", "Hf", "Hf", "Mo", "Hf", "Mo", "Mo", "Mo", "Mo", "Mo", "Mo", "Mo", "Mo", "Mo", "Hf", "Hf", "Mo", "Mo", "Hf", "Hf", "Mo", "Mo", "Mo", "Mo"], "cartesian_positions_angstrom": [[-6.886, 7.569, -15.276], [-0.668, 3.144, -15.299], [-2.76, 4.612, -15.246], [2.962, 6.105, -15.291], [-4.282, 9.04, -15.245], [-0.167, 6.089, -15.26], [-4.819, 6.08, -15.19], [-1.212, 9.033, -15.213], [1.46, 3.826, -13.906], [-2.807, 2.482, -13.918], [-2.741, 6.711, -13.684], [-6.908, 5.428, -13.765], [1.421, 6.113, -12.868], [-2.768, 9.04, -12.764], [-0.23, 1.653, -12.654], [-5.275, 7.608, -12.565], [-1.099, 4.632, -12.542], [-4.373, 4.495, -12.424], [-0.692, 7.555, -12.172], [-4.829, 10.576, -12.263], [1.276, 3.586, -11.309], [-2.495, 2.619, -11.303], [-2.999, 6.514, -10.959], [-6.8, 5.769, -11.103], [1.979, 6.135, -10.065], [-0.619, 5.834, -10.121], [-4.069, 10.425, -9.481], [-4.005, 4.774, -9.281], [-5.332, 7.906, -9.644], [-1.717, 8.778, -9.61], [-1.682, 3.561, -8.641], [-0.244, 5.728, -7.386], [1.98, 7.02, -7.42], [-4.139, 11.738, -7.32], [-4.172, 6.001, -7.178], [-6.275, 7.283, -7.278], [-2.091, 7.376, -7.319], [-4.156, 4.554, -5.194], [-4.156, 10.455, -5.194], [-0.0, 4.554, -5.194], [-2.078, 8.852, -5.194], [2.078, 2.951, -5.194], [-2.078, 2.951, -5.194], [-4.156, 5.901, -3.117], [-2.078, 7.249, -3.117], [4.156, 5.901, -3.117], [-6.233, 7.249, -3.117], [-0.0, 5.901, -3.117], [2.078, 7.249, -3.117], [-4.156, 4.554, -1.039], [-4.156, 10.455, -1.039], [-0.0, 4.554, -1.039], [-2.078, 8.852, -1.039], [2.078, 2.951, -1.039], [-2.078, 2.951, -1.039], [-4.156, 5.901, 1.039], [-2.078, 7.249, 1.039], [4.156, 5.901, 1.039], [-6.233, 7.249, 1.039], [-0.0, 5.901, 1.039], [2.078, 7.249, 1.039], [-4.156, 4.554, 3.117], [-4.156, 10.455, 3.117], [-0.0, 4.554, 3.117], [-2.078, 8.852, 3.117], [-6.233, 8.852, 3.117], [-2.078, 2.951, 3.117], [-4.156, 5.901, 5.194], [-2.078, 7.249, 5.194], [4.156, 5.901, 5.194], [-6.233, 7.249, 5.194], [0.0, 5.901, 5.194], [2.078, 7.249, 5.194], [-0.019, 4.471, 7.156], [-4.138, 4.538, 7.24], [-4.189, 10.454, 7.275], [-2.097, 8.871, 7.319], [-6.23, 8.806, 7.324], [-2.108, 2.865, 7.345], [-0.042, 5.904, 9.111], [-4.065, 5.994, 9.2], [-4.155, 11.674, 9.417], [-6.246, 7.196, 9.454], [-1.999, 7.4, 9.554], [2.057, 7.181, 9.562], [-0.708, 3.891, 10.817], [-3.658, 4.731, 11.234], [-3.821, 9.794, 11.402], [1.046, 8.279, 11.879], [-6.532, 8.425, 11.873], [-2.84, 7.04, 12.23], [-0.006, 5.976, 12.62], [-5.453, 6.334, 13.613], [3.176, 5.415, 13.649], [-1.449, 3.325, 13.73], [-1.136, 8.461, 13.71], [0.856, 4.379, 14.617], [-5.366, 8.83, 14.589], [-1.302, 5.865, 14.838], [1.29, 7.24, 14.946], [-3.789, 4.441, 14.916], [-2.82, 10.292, 14.944], [0.354, 1.475, 14.953], [-3.336, 7.361, 14.966], [2.91, 5.107, 16.237], [-5.428, 6.588, 16.255], [-1.238, 3.632, 16.287], [-1.214, 8.098, 16.315], [1.365, 2.914, 17.562], [0.314, 5.845, 17.609], [-3.855, 8.816, 17.617], [-1.24, 1.425, 17.635], [-2.792, 5.856, 17.664], [-7.478, 5.859, 17.627], [-3.318, 2.904, 17.671], [-5.394, 4.387, 17.664], [2.9, 5.125, 19.006], [-1.252, 8.07, 19.051], [-1.228, 3.645, 19.03], [-5.396, 6.592, 19.021], [0.823, 4.377, 20.42], [-3.312, 7.33, 20.425], [-2.814, 10.282, 20.394], [1.342, 7.332, 20.424], [-1.238, 5.853, 20.447], [-5.405, 8.806, 20.387], [0.316, 1.443, 20.387], [-3.819, 4.38, 20.432], [-1.243, 3.623, 21.851], [-5.388, 6.593, 21.769], [-1.243, 8.083, 21.836], [2.888, 5.128, 21.766]]}, "structure_relaxed_in_r2scan": {"lattice_angstrom": [[4.156, 5.901, 0.0], [-8.311, 5.901, 0.0], [1.686, -3.132, 38.53]], "species": ["Mo", "Mo", "Mo", "Hf", "Hf", "Hf", "Mo", "Hf", "Mo", "Mo", "Mo", "Mo", "Al", "As", "Hf", "Hf", "Hf", "Hf", "Mo", "Mo", "As", "As", "Al", "Al", "Hf", "As", "As", "As", "In", "In", "In", "Al", "As", "Al", "Al", "As", "As", "As", "As", "As", "In", "In", "In", "Al", "As", "Al", "As", "Al", "As", "As", "As", "As", "In", "In", "In", "Al", "As", "Al", "As", "Al", "As", "As", "As", "As", "In", "In", "In", "Al", "As", "Al", "As", "Al", "As", "As", "As", "As", "In", "In", "In", "Al", "Al", "Al", "As", "As", "As", "In", "As", "In", "Hf", "In", "Hf", "As", "As", "As", "As", "As", "Mo", "Mo", "Mo", "Hf", "Hf", "Hf", "Hf", "Mo", "Mo", "Mo", "Mo", "Mo", "Hf", "Hf", "Hf", "Mo", "Hf", "Mo", "Mo", "Mo", "Mo", "Mo", "Mo", "Mo", "Mo", "Mo", "Hf", "Hf", "Mo", "Mo", "Hf", "Hf", "Mo", "Mo", "Mo", "Mo"], "cartesian_positions_angstrom": [[-7.054, 7.508, -15.309], [-0.826, 3.08, -15.303], [-2.921, 4.555, -15.258], [2.799, 6.01, -15.271], [-4.444, 8.993, -15.292], [-0.314, 6.038, -15.254], [-4.986, 6.02, -15.242], [-1.381, 8.964, -15.255], [1.316, 3.801, -13.877], [-2.988, 2.386, -13.914], [-2.909, 6.642, -13.688], [-7.068, 5.402, -13.782], [1.233, 6.054, -12.708], [-2.952, 9.003, -12.878], [-0.385, 1.614, -12.662], [-5.429, 7.523, -12.611], [-1.282, 4.548, -12.592], [-4.565, 4.466, -12.404], [-0.917, 7.573, -12.258], [-4.983, 10.47, -12.312], [1.152, 3.481, -11.281], [-2.615, 2.592, -11.31], [-3.096, 6.485, -10.958], [-7.08, 5.897, -11.06], [2.264, 6.144, -9.998], [-0.335, 5.876, -10.388], [-3.988, 10.396, -9.315], [-3.893, 4.754, -9.229], [-5.235, 7.917, -9.698], [-1.654, 8.761, -9.651], [-1.45, 3.687, -8.75], [-0.092, 5.74, -7.384], [2.088, 7.133, -7.427], [-4.058, 11.795, -7.259], [-4.123, 6.026, -7.168], [-6.204, 7.336, -7.309], [-1.99, 7.349, -7.334], [-4.156, 4.554, -5.194], [-4.156, 10.455, -5.194], [0.0, 4.554, -5.194], [-2.078, 8.852, -5.194], [2.078, 2.951, -5.194], [-2.078, 2.951, -5.194], [-4.156, 5.901, -3.117], [-2.078, 7.249, -3.117], [4.156, 5.901, -3.117], [-6.233, 7.249, -3.117], [0.0, 5.901, -3.117], [2.078, 7.249, -3.117], [-4.156, 4.554, -1.039], [-4.156, 10.455, -1.039], [0.0, 4.554, -1.039], [-2.078, 8.852, -1.039], [2.078, 2.951, -1.039], [-2.078, 2.951, -1.039], [-4.156, 5.901, 1.039], [-2.078, 7.249, 1.039], [4.156, 5.901, 1.039], [-6.233, 7.249, 1.039], [0.0, 5.901, 1.039], [2.078, 7.249, 1.039], [-4.156, 4.554, 3.117], [-4.156, 10.455, 3.117], [0.0, 4.554, 3.117], [-2.078, 8.852, 3.117], [-6.233, 8.852, 3.117], [-2.078, 2.951, 3.117], [-4.156, 5.901, 5.194], [-2.078, 7.249, 5.194], [4.156, 5.901, 5.194], [-6.233, 7.249, 5.194], [0.0, 5.901, 5.194], [2.078, 7.249, 5.194], [-0.04, 4.486, 7.147], [-4.146, 4.528, 7.212], [-4.216, 10.452, 7.267], [-2.114, 8.889, 7.312], [-6.264, 8.805, 7.344], [-2.109, 2.858, 7.356], [-0.115, 5.932, 9.113], [-4.112, 6.012, 9.16], [-4.197, 11.637, 9.452], [-6.303, 7.184, 9.46], [-2.083, 7.432, 9.52], [2.017, 7.168, 9.535], [-0.76, 3.957, 10.818], [-3.677, 4.716, 11.159], [-3.886, 9.817, 11.554], [1.061, 8.282, 11.864], [-6.605, 8.436, 11.858], [-2.848, 6.992, 12.242], [0.034, 5.987, 12.62], [-5.404, 6.297, 13.611], [3.224, 5.454, 13.641], [-1.452, 3.276, 13.728], [-1.125, 8.505, 13.665], [0.871, 4.328, 14.518], [-5.323, 8.821, 14.486], [-1.271, 5.833, 14.822], [1.329, 7.195, 14.929], [-3.748, 4.423, 14.937], [-2.817, 10.274, 14.935], [0.403, 1.485, 14.963], [-3.291, 7.334, 14.935], [2.911, 5.045, 16.227], [-5.403, 6.592, 16.26], [-1.19, 3.633, 16.284], [-1.176, 8.07, 16.304], [1.399, 2.905, 17.59], [0.335, 5.819, 17.631], [-3.825, 8.797, 17.632], [-1.224, 1.396, 17.645], [-2.767, 5.851, 17.656], [-7.474, 5.844, 17.636], [-3.283, 2.889, 17.663], [-5.366, 4.386, 17.666], [2.923, 5.108, 19.036], [-1.23, 8.055, 19.053], [-1.199, 3.618, 19.054], [-5.376, 6.589, 19.032], [0.849, 4.358, 20.464], [-3.297, 7.321, 20.457], [-2.78, 10.274, 20.433], [1.37, 7.322, 20.464], [-1.222, 5.835, 20.472], [-5.38, 8.796, 20.451], [0.336, 1.416, 20.447], [-3.808, 4.363, 20.448], [-1.222, 3.613, 21.912], [-5.368, 6.582, 21.852], [-1.228, 8.068, 21.877], [2.927, 5.103, 21.853]]}}], "notes_on_the_results": {"why_null": "Values of interface_energy_J_per_m2 and interface_energy_with_no_reservoir_J_per_m2 that aren't known to be sound are left out.", "notes": ["in cell 1 the two interfaces together are rich in the semiconductor's anions, as the search could choose among a face's endings and add atoms; a real contact with fewer to draw on could have another barrier", "in its cell the two crystals have mixed, so the interface isn't abrupt: the barrier there is that of the mixed layer found, and not of the contact's own crystal and face, and the interface energy includes the heat of that reaction, as far as this thin cell and short search let it go", "the search could add or remove atoms at the chemical potentials given, as if from a reservoir"]}, "run_times": ["structure search with the learned potential PET-MAD (132 atoms): 495 s on 16 vCPUs (Intel Xeon).", "r²SCAN relaxation of a contact's cell in our DFT code (132 atoms): 741 s on 16 vCPUs (Intel Xeon).", "r²SCAN single point of a contact's cell in our DFT code (132 atoms): 258 s on 32 vCPUs (Intel Xeon).", "r²SCAN single point of the bulk semiconductor in our DFT code (4 atoms): 5 s on 16 vCPUs (AMD EPYC).", "r²SCAN single points of the bulk references in our DFT code, 4 runs (1 to 6 atoms): 6 to 17 s each on 8 vCPUs (AMD EPYC, Intel Xeon).", "r²SCAN single points of the bulk references in our DFT code, 3 runs (1 to 2 atoms): 5 to 8 s each on 16 vCPUs (AMD EPYC, Intel Xeon)."]}